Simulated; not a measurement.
{"formula": "Y3Pd2AuIn3", "space_group": "P-62m", "property": "relaxed structure and formation energy", "method": {"name": "r²SCAN", "program": "dft", "known_error": "On alloys and other crystals with few anions or none in our tests, it missed measured formation enthalpies by 0.05 eV per atom and volumes by 1.5% on average. Its competing phases and elements may have used any of our builds. Put on one zero, their energies agreed within 0.13 meV per atom in nine of ten, but about one magnetic run in fifty ended in another state."}, "notes": ["A learned potential took the relaxation's first steps, and DFT finished it. No distortion of lower symmetry was looked for, except any that an order of spins or orbitals brings, so the crystal may be unstable against one.", "The values with spin–orbit coupling rest on a further run, with no atom moved. All the others leave it out.", "The hull is built from a list of measured and predicted phases of these elements, in the same method. Most of those were relaxed by a learned potential and then loosely by DFT, which in a few left the potential's cell as it was.", "In our tests the cohesive energies of 22 transition metals missed by 0.4 eV per atom on average, and a compound carries its elements' errors in proportion.", "The states at the Fermi level are averaged over about 0.1 eV.", "The formation energy is relative to hcp Y (ferromagnetic in r²SCAN, unlike the real metal; the moments lower that metal by about 40 meV per Y atom), fcc Pd (ferromagnetic in r²SCAN, unlike the real metal; the moments lower that metal by about 10 meV per Pd atom), fcc Au and tetragonal In.", "Our list of phases has no other structure of this formula, so none was compared."], "values": {"formation_energy_eV_per_atom": -0.873, "energy_above_hull_meV_per_atom": 32, "cohesive_energy_eV_per_atom": 4.34, "band_gap_eV": 0.0, "states_at_fermi_level_per_eV_per_atom": 0.57, "unenhanced_sommerfeld_coefficient_mJ_per_K2_per_mol_of_atoms": 1.35, "density_g_per_cm3": 8.51, "volume_Å3_per_atom": 22.12, "magnetic_order": "none", "formation_energy_with_spin_orbit_eV_per_atom": -0.88, "band_gap_with_spin_orbit_eV": 0.0, "states_at_fermi_level_with_spin_orbit_per_eV_per_atom": 0.57, "dimensions_of_bonding": 3, "is_polar": false, "nearest_neighbours_Å": {"Au–In": 2.83, "Pd–In": 2.87, "Y–Pd": 3.03}, "neighbours": {"Y": "4 Pd at 3.03 Å, 1 Au at 3.15 Å and 6 In (2 at 3.17 and 4 at 3.36 Å)", "Pd": "3 In at 2.87 Å and 6 Y at 3.03 Å", "Au": "6 In at 2.83 Å and 3 Y at 3.15 Å", "In": "2 Au at 2.83 Å, 2 Pd at 2.87 Å and 6 Y (2 at 3.17 and 4 at 3.36 Å)"}, "shortest_distances_of_other_pairs_Å": {"In–In": 3.64, "Y–Y": 3.79, "Pd–Pd": 3.79, "Au–Au": 3.79}, "lowest_mixture_of_other_formulas": [{"formula": "YPdIn", "space_group": "P-62m", "share_of_atoms": 0.5, "formation_energy_eV_per_atom": -0.903, "structure_is_from": "the Materials Project"}, {"formula": "Y3PdAu2In3", "space_group": "P-62m", "share_of_atoms": 0.5, "formation_energy_eV_per_atom": -0.907, "structure_is_from": "OQMD"}], "energy_above_that_mixture_meV_per_atom": 32}, "structure": {"cell": {"a": 7.784, "c": 3.794}, "sites": [["Y", "3f", 0.4046, 0, 0], ["Pd", "2d", "1/3", "2/3", 0.5], ["Au", "1a", 0, 0, 0], ["In", "3g", 0.7301, 0, 0.5]], "relaxed_in": "r²SCAN", "before_relaxation": {"source": "a calculated one from the Open Quantum Materials Database", "space_group": "P-62m", "cell": {"a": 7.729, "c": 3.927}, "sites": [["Y", "3f", 0.4062, 0, 0], ["Pd", "2d", "1/3", "2/3", 0.5], ["Au", "1a", 0, 0, 0], ["In", "3g", 0.7332, 0, 0.5]]}}, "notes_on_the_results": {"notes": ["No lower state came from starting with parallel or opposed spins."]}, "run_times": {"relaxation_and_ground_state": ["The learned potential PET-MAD, first guess at the structure, which DFT may not use (9 atoms): 15 s on 4 vCPUs (AMD EPYC).", "r²SCAN single point, 10 runs (9 atoms): from 11 s (225 k-points, light settings) to 27 s (225 k-points, spin-polarised, light settings) on 4 vCPUs (AMD EPYC), summing to 3.0 min.", "r²SCAN single point, 4 runs (18 atoms, spin-polarised, light settings): from 14 s (5×5×5 k-mesh) to 31 s (162 k-points) on 16 vCPUs (AMD EPYC), summing to 78 s.", "r²SCAN relaxation (9 atoms, 250 k-points, 5 steps): 25 s on 4 vCPUs (AMD EPYC).", "r²SCAN relaxation (9 atoms, 637 k-points, 7 steps): 24 s on 16 vCPUs (AMD EPYC).", "r²SCAN single point with band energies (9 atoms, 275 k-points, bands at 128 k-points): 9 s on 16 vCPUs (AMD EPYC).", "r²SCAN single point with density of states (9 atoms, 128 k-points, 1,024-point k-mesh for the density of states): 26 s on 4 vCPUs (AMD EPYC).", "r²SCAN+SOC single point with density of states (9 atoms, 128 k-points, 1,024-point k-mesh for the density of states): 34 s on 16 vCPUs (AMD EPYC).", "Together these used 55 vCPU-minutes."]}}